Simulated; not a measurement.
{"property": "capture of carriers at a defect's level", "host": "β-Ga₂O₃", "formula": "Ga2O3", "space_group": "C2/m", "defect": "Rh on a site of Ga", "symbol": "Rh_Ga", "level": "(+1/0)", "lies_on": "site 2 of Ga's 2 kinds (6 O at a mean 2.00 Å in the crystal)", "series": ["Capture at the levels of Rh_Ga in β-Ga₂O₃", "Capture at the (+1/0) level of Rh_Ga in β-Ga₂O₃, alone and with a neighbouring defect", "Capture at the (+1/0) level of defects on a site of Ga in β-Ga₂O₃", "Capture at the (+1/0) level of Rh on a cation's site, in several hosts"], "method": "Every value is calculated by DFT, and not measured, in our plane-wave PAW DFT code. Each is under its method's name: the screened hybrid HSE06; DD-r²SCAN, which is r²SCAN with a share of 1/ε∞ = 0.265 of unscreened exact exchange; the middle-range hybrid HISS; or plain r²SCAN, whose gap is too narrow. The cell has 170 sites, on r²SCAN's lattice, with one mean-value k-point and smooth cutoffs centred on 510 eV (HSE06 and HISS) and 540 eV (DD-r²SCAN and r²SCAN). Each charge's start came from a search of many sites, shapes and spins in r²SCAN and HSE06. HSE06 relaxed those starts. To find two states that a downhill path joins, one charge's structure is then given the other charge and relaxed. Each method relaxed both states at those spins, and followed each along the line through the minima, with closed shells kept unpolarised. Lower electronic states were searched for at both minima's structures, and not at the other points. The points take a looser SCF tolerance than the default, which moved a test's energy by under 0.2 meV. Where the carrier leaves its orbital on the defect, the difference of the two curves is extended as a straight line. Levels have Kumagai and Oba's correction (Phys. Rev. B 89, 195205), and count from that method's own band edges. The ions beyond the cell are added, as a second vibration that a point charge displaces, to the relaxation energies, Huang–Rhys factors, light, barriers and cross-sections. Cross-sections follow Alkauskas, Yan and Van de Walle (Phys. Rev. B 90, 075202), on each method's anharmonic curves. All take HSE06's electron–phonon coupling with the bands within 26 meV of the edge, uncorrected for the cell's charge, and a point charge's Sommerfeld factor at HSE06's harmonic mean mass. That analysis is by our own code. There is no spin–orbit coupling, dispersion term, vibrational entropy or narrowing of the gap by vibrations.", "lab_check": {"result": "This kind missed most of the marks that were set before it was compared with measurements. Only its levels passed. The figures are HSE06's, mostly for Si, Ge and GaN, and no gate oxide or silicon nitride was checked.", "levels": "Passed in HSE06 and DD-r²SCAN, and missed in the other two. 55 of 57 were found, and missed by 0.13 eV on average (10% of the gap), and by up to 0.67. DD-r²SCAN's missed by 0.13, HISS's by 0.18 and r²SCAN's by 0.28. Differences within a host missed by 0.14 eV, which is 90% of their mean size, though those over 0.2 eV had the right sign in 93% of pairs. The only three in oxides (Ga₂O₃ and ZnO) were all about 0.4 eV too shallow (34 to 71% of their depth). HSE06's gaps of GaN and AlN are 8% too narrow, and the other hybrids' 5 to 16% too wide. Oxides' gaps may be further off.", "relaxation_energies": "Missed. 20 were too large by 0.17 eV on average (53% of the measured mean), as an offset and not a factor, and the other hybrids' were larger still. In GaN about 0.07 eV of that comes from how the measured ones are defined. Changes within a host were good to 28%, and those over 0.1 eV had the right sign in 96% of pairs. Ten phonon energies were 37% too low, largely as they leave out the ions beyond the cell.", "light": "Missed. All 16 energies were too low, by 0.45 eV on average (17%; DD-r²SCAN's missed by 12% and HISS's by 11%) and by up to 1.3 in ZnO, though changes over 0.2 eV within a host all had the right sign. Ten widths in GaN were within 11% on average, but their order was unreliable.", "cross_sections": "Missed badly. 30 of 44 got a value. The 16 that release under three times their relaxation energy were off by a median factor of 10, and by up to 10⁵. The other 14 were off by a median factor of about 6,000, and by up to 10¹⁰ or more, nearly all too low, as were all 7 at attractive centres.", "barriers": "Missed. The cross-sections' own had a value for only 11, which missed by 0.02 eV on average, or as much as their size. Of the 16 classical barriers on the curves, 8 were under 0.1 eV, and the rest were 0.12 to 2.3 eV. So a high barrier or a small cross-section here doesn't show that the real capture is slow."}, "known_error": "A random sample, of 69 levels of 25 defects, was repeated in HSE06 in a cell about twice as large, at one k-point. In gaps over 2 eV the levels moved by 0.3% of the gap on average, the relaxation energies by 1.5% of their mean and the barriers by 5% of theirs. In narrower gaps those were 1.3%, 7% and 27%, the last mostly in a few cases. Cross-sections typically moved under twofold, but at worst by over 10⁵ (in Ge). By the later, fuller set of those repeats, about one in nine distances between the minima, and one in seven Huang–Rhys factors, moved by 10% or more. Searching 26 crossings in all coordinates changed their barriers by about 20% of their mean, and lowered 5 by over 0.1 eV. In a small cell, VASP's HSE06 repeated 172 sums of the two relaxation energies to 0.3% of their mean in the wider gaps, and to 0.5% in the narrower. In one more it ended in another electronic state, and was 55% higher. A barrier that rests on an extended curve is rough. Searching 47 defects again, with three times the random moves, found a state that was over 0.1 eV lower at 5 of their 154 stable charges (3%), all in oxides.", "definitions": "Q is the mass-weighted distance along the straight line from the higher charge's minimum (x = 0) to the lower's (x = 1). A charge's relaxation energy is its energy at the other's structure above its own minimum. Its phonon energy is from the cell's curvature along Q about that minimum, and its Huang–Rhys factor counts the phonons in its relaxation. A barrier on the curves is the least classical energy at which the two states meet, with the carrier at its band's edge. Tunnelling or a crossing off the line can make a real activation energy far lower, and a repulsive centre's field adds to it. Marcus's is (released − λ)²/4λ, for the mean relaxation energy λ, where the two are within twofold. A capture is inverted if it releases more than the final charge's relaxation energy. Light's energies are vertical ones, between the level and that band's edge. They're given where they lie in the gap and both charges keep the carrier on the defect, and don't show that it glows. A width is at half height, for a Gaussian. It takes one vibration along the line for all those in the cell, and so is narrower than they would give wherever soft and stiff ones both take part. A cross-section is for direct capture by many phonons alone, into one final structure, and is the coefficient over √(3kT/m), with the density-of-states mass. It leaves out capture through excited or hydrogen-like states, other vibrations, Auger capture and light, so a real one can be far larger. The carrier is taken to be in its band, though many oxides trap holes by themselves. A host's atom between the sites, with an empty site beside it, has sometimes just swung aside by about 1 Å, with its bonds whole. A small v is a vacancy.", "notes_with_values_in_HSE06_unless_they_name_another_method": ["In this host HSE06 traps a hole with no defect, about 0.24 eV from its band's edge. So a defect binds one only by as much as its level is deeper than that."], "band_gap_eV": {"HSE06": 4.21, "DD-r²SCAN": 5.54, "HISS": 5.39, "r²SCAN": 3.02}, "level_above_valence_band_eV": {"HSE06": 1.52, "DD-r²SCAN": 2.08, "HISS": 1.85, "r²SCAN": 0.98}, "distance_between_the_minima_u½Å": {"HSE06": 1.17, "DD-r²SCAN": 1.22, "HISS": 1.23, "r²SCAN": 1.14}, "longest_move_of_an_atom_Å": {"HSE06": 0.07, "DD-r²SCAN": 0.08, "HISS": 0.08, "r²SCAN": 0.07}, "part_of_each_relaxation_energy_from_ions_beyond_the_cell_eV": 0.3, "states": [{"charge": 1, "net_spin_μB": 1, "structure_in_HSE06": "One Rh lies on a 6-fold site of Ga, with 6 O at 1.93 to 2.03 Å.", "relaxation_energy_eV": {"HSE06": 0.75, "DD-r²SCAN": 0.79, "HISS": 0.82, "r²SCAN": 0.66}, "phonon_energy_meV": {"HSE06": 53, "DD-r²SCAN": 53, "HISS": 55, "r²SCAN": 49}, "Huang_Rhys_factor": {"HSE06": 12.0, "DD-r²SCAN": 13.0, "HISS": 13.0, "r²SCAN": 11.0}}, {"charge": 0, "net_spin_μB": 0, "structure_in_HSE06": "One Rh lies on a 6-fold site of Ga, with 6 O at 2.01 to 2.05 Å.", "relaxation_energy_eV": {"HSE06": 0.77, "DD-r²SCAN": 0.81, "HISS": 0.84, "r²SCAN": 0.69}, "phonon_energy_meV": {"HSE06": 53, "DD-r²SCAN": 53, "HISS": 55, "r²SCAN": 50}, "Huang_Rhys_factor": {"HSE06": 13.0, "DD-r²SCAN": 13.0, "HISS": 14.0, "r²SCAN": 12.0}}], "electron_capture": {"reaction": "Rh_Ga(+1) + e⁻ → Rh_Ga(0)", "centre": "attractive", "energy_released_eV": {"HSE06": 2.69, "DD-r²SCAN": 3.46, "HISS": 3.54, "r²SCAN": 2.04}, "Marcus's_barrier_eV": {"HSE06": 1.23, "DD-r²SCAN": 2.21, "HISS": 2.2, "r²SCAN": 0.68}, "emitted_light_eV": {"HSE06": 1.92, "DD-r²SCAN": 2.65, "HISS": 2.69, "r²SCAN": 1.35}, "its_width_at_0_K_eV": {"HSE06": 0.52, "DD-r²SCAN": 0.54, "HISS": 0.55, "r²SCAN": 0.49}, "absorbed_light_that_frees_the_carrier_eV": {"HSE06": 3.44, "DD-r²SCAN": 4.25, "HISS": 4.36, "r²SCAN": 2.7}, "doubts_on_the_cross_section": "In HSE06 the capture releases over three times its relaxation energy, where one vibration gives far too little, and other routes usually take over. An attractive centre often captures much faster through its hydrogen-like states.", "direct_multiphonon_cross_section_at_300_K_cm²": {"HSE06": "under 1e-24", "DD-r²SCAN": "under 1e-24", "HISS": "under 1e-24", "r²SCAN": "under 1e-24"}, "in_HSE06": {"coupling_eV_per_u½Å": 0.0001, "coupling_taken_at": "Rh_Ga(0)", "Sommerfeld_factor_at_300_K": 7.7}}, "hole_capture": {"reaction": "Rh_Ga(0) + h⁺ → Rh_Ga(+1)", "centre": "neutral", "energy_released_eV": {"HSE06": 1.52, "DD-r²SCAN": 2.08, "HISS": 1.85, "r²SCAN": 0.98}, "barrier_rests_on_an_extended_curve_in": "r²SCAN", "barrier_on_the_curves_eV": {"r²SCAN": 0.04}, "Marcus's_barrier_eV": {"HSE06": 0.19, "DD-r²SCAN": 0.51, "HISS": 0.31, "r²SCAN": 0.03}, "emitted_light_eV": {"HSE06": 0.77, "DD-r²SCAN": 1.29, "HISS": 1.03, "r²SCAN": 0.32}, "its_width_at_0_K_eV": {"HSE06": 0.51, "DD-r²SCAN": 0.52, "HISS": 0.53}, "absorbed_light_that_frees_the_carrier_eV": {"HSE06": 2.28, "DD-r²SCAN": 2.89, "HISS": 2.7, "r²SCAN": 1.67}, "direct_multiphonon_cross_section_at_300_K_cm²": {"HSE06": 2.6e-17, "DD-r²SCAN": 5.8e-20, "HISS": 2.2e-18, "r²SCAN": 6.4e-16}, "its_range_among_the_hybrids_in_decades": 2.7, "in_HSE06": {"coupling_eV_per_u½Å": 0.014, "coupling_taken_at": "Rh_Ga(+1)", "Sommerfeld_factor_at_300_K": 1.0, "coefficient_at_300_K_cm³_per_s": 1.6e-10, "cross_section_cm²": {"150 K": 2.3e-17, "450 K": 4e-17}, "its_activation_energy_near_300_K_eV": 0.02}}, "agreement_between_methods": {"the_level_lies": {"in the gap's lower half": "HSE06, DD-r²SCAN, HISS and r²SCAN"}, "the_lower_barrier_on_the_curves_is": {"the hole's": "HSE06, DD-r²SCAN, HISS and r²SCAN"}, "the_electron's_capture_is": {"inverted": "HSE06, DD-r²SCAN, HISS and r²SCAN"}, "the_hole's_capture_is": {"inverted": "HSE06, DD-r²SCAN, HISS and r²SCAN"}, "range_of_λ_among_the_hybrids_as_percent_of_its_mean": 9}, "atoms_in_HSE06": {"orbital_that_takes_the_carrier": "By Löwdin's projections at x = 0.5 and one k-point, which can make like atoms differ, it has 67% on Rh1 (mostly d) and 13% on O1 (mostly p), and 0% on the half of the atoms that is furthest from the defect.", "bonds_and_near_distances_that_change_most_Å_from_+1_to_0": ["O1–Rh1 1.926 → 2.016", "Ga2–O1 1.881 → 1.823", "Ga3–O1 1.880 → 1.823", "O2–Rh1 1.969 → 2.021", "Ga1–O2 1.978 → 1.929", "O3–Rh1 1.974 → 2.021"], "columns": "atom | place at x = 0, in Å from the defect's middle | move to x = 1, in Å | moments at x = 0 and 1, in μB | Bader charges likewise", "nearest_atoms": ["Rh1 | 0.00 0.00 0.00 | 0.03 0.00 0.02 | 0.69 0.00 | 1.75 1.45", "O1 | -1.88 0.00 -0.40 | -0.05 0.00 -0.05 | 0.15 0.00 | -1.15 -1.25", "O2 | 0.34 1.51 -1.21 | 0.03 0.04 -0.01 | 0.04 0.00 | -1.18 -1.23", "O3 | 0.34 -1.52 -1.22 | 0.03 -0.04 0.00 | 0.03 0.00 | -1.18 -1.23", "O4 | 1.89 0.00 0.60 | 0.06 0.00 0.04 | 0.02 0.00 | -1.22 -1.24", "O5 | -0.15 -1.52 1.33 | 0.02 -0.03 0.03 | 0.01 0.00 | -1.23 -1.26", "O6 | -0.15 1.52 1.33 | 0.02 0.03 0.02 | 0.00 0.00 | -1.23 -1.26", "Ga1 | 0.02 3.08 -0.06 | 0.00 -0.02 -0.01 | 0.00 0.00 | 2.05 2.05", "Ga2 | -2.90 1.55 -0.69 | 0.01 -0.02 -0.01 | 0.00 0.00 | 1.98 1.98", "Ga3 | -2.90 -1.56 -0.69 | 0.01 0.02 -0.01 | 0.00 0.00 | 1.98 1.98"]}, "curves_in_HSE06": {"columns": "x | Q in u½Å | the cell's energy in eV above its own minimum, of Rh_Ga(+1) | of Rh_Ga(0). Brackets mark a point that the curve leaves out, as one charge's electrons are changing their state there or before it, and a dash one that wasn't obtained.", "points": ["-2.30 | -2.70 | 2.609 | 5.287", "-1.71 | -2.00 | 1.407 | 3.518", "-1.13 | -1.32 | 0.606 | 2.157", "-0.55 | -0.65 | 0.143 | 1.138", "0.00 | 0.00 | 0.000 | 0.469", "0.25 | 0.29 | 0.029 | 0.263", "0.50 | 0.59 | 0.114 | 0.116", "0.75 | 0.88 | 0.255 | 0.029", "1.00 | 1.17 | 0.451 | 0.000", "1.55 | 1.82 | 1.069 | 0.139", "2.14 | 2.51 | 2.015 | 0.598", "2.75 | 3.23 | (2.940) | 1.398", "3.39 | 3.98 | – | 2.599"]}, "host_crystal": {"primitive_cell_Å": ["0.0000 3.0398 0.0000", "-1.3888 0.0000 5.6410", "6.1283 -1.5199 0.0022"], "supercell_matrix": [[-2, -2, -1], [-4, 1, 0], [1, -1, -2]], "nearest_image_Å": 12.6, "means_over_directions_in_r²SCAN": {"optical_permittivity": 3.78, "static_permittivity": 11.0, "mean_longitudinal_optical_phonon_meV": 80}, "masses_of_one_band_and_valley_in_HSE06": {"electron": {"density_of_states": 0.27, "harmonic_mean": 0.27}, "hole": {"density_of_states": 3.7, "harmonic_mean": 3.6}}}, "run_times": ["HSE06 relaxation and search for lower electronic states in our DFT code, 3 runs (170 atoms): 21 to 44 s each on one H100.", "HSE06 in our DFT code: both charges' relaxations, the points of both curves, and the searches for lower electronic states (170 atoms): 242 s on one H100.", "HSE06 relaxation of the perfect supercell, and band edges in the primitive cell, in our DFT code (170 atoms): 19 s on one H200.", "HSE06 electron–phonon couplings with the band edges in our DFT code (170 atoms): 187 s on one H100.", "DD-r²SCAN in our DFT code: both charges' relaxations, the points of both curves, and the searches for lower electronic states (170 atoms): 395 s on one H100.", "DD-r²SCAN relaxation of the perfect supercell, and band edges in the primitive cell, in our DFT code (170 atoms): 17 s on one H200.", "HISS in our DFT code: both charges' relaxations, the points of both curves, and the searches for lower electronic states (170 atoms): 376 s on one H100.", "HISS relaxation of the perfect supercell, and band edges in the primitive cell, in our DFT code (170 atoms): 51 s on one H200.", "r²SCAN in our DFT code: both charges' relaxations, the points of both curves, and the searches for lower electronic states (170 atoms): 1,125 s on 32 vCPUs (AMD EPYC 9755).", "r²SCAN relaxation of the perfect supercell, and band edges in the primitive cell, in our DFT code (170 atoms): 20 s on 32 vCPUs (AMD EPYC)."]}